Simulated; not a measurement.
{"formula": "FeCo2", "space_group": "C2/m", "property": "plasma frequency and Fermi velocity", "method": {"name": "r²SCAN", "program": "The DFT code and BoltzTraP2 26.3.1", "known_error": "In our tests on 28 metals, its plasma frequencies missed the measured ones by 13% in the median and were mostly too high, most of all in the magnets Fe and FeSn, at 1.7 and 2.6 times the measured."}, "notes": ["BoltzTraP2 interpolated the bands from 826 irreducible k-points. The sums over the Fermi surface are at 300 K, without spin–orbit coupling. The plasma frequency is Drude's, unscreened. All electrons are taken to have one mean free path λ, which isn't calculated. Correlations that make electrons heavier are left out.", "These are the figures of the magnetic order that is given, and can change much with that order.", "The remaining notes are on the crystal's structure and ground state.", "r²SCAN puts the magnetic metals Cr, Fe and Co too low in energy beside many of their compounds, so one that has been made can seem unstable, most of all where that element is among its competing phases.", "r²SCAN can give a metal moments that are too large, or that the real one lacks, and can choose the wrong order."], "caution": "The crystal's structure or ground state is in some doubt; see the notes after the results.", "values": {"plasma_frequency_eV": 6.89, "rms_fermi_velocity_1e5_m_per_s": 5.52, "resistivity_times_mean_free_path_1e-16_ohm_m2": 7.61, "lowest_plasma_frequency_eV": 6.75, "highest_plasma_frequency_eV": 6.99, "resistivity_times_mean_free_path_along_best_axis_1e-16_ohm_m2": 6.8, "resistivity_times_mean_free_path_along_worst_axis_1e-16_ohm_m2": 8.59, "spin_polarisation_of_current_percent": 63}, "structure": {"cell": {"a": 8.948, "b": 2.814, "c": 5.656, "beta": 108.7}, "sites": [["Fe", "4i", 0.1644, 0, 0.0857], ["Co", "4i", 0.1685, 0, 0.5846], ["Co", "4i", 0.5018, 0, 0.7496]], "relaxed_in": "r²SCAN", "starting_structure": "a calculated one from the Alexandria database"}, "ground_state": {"method": "r²SCAN", "program": "dft", "energy_above_hull_meV_per_atom": 38, "magnetic_order": "ferromagnetic"}, "notes_on_the_results": {"notes": ["The plasma frequency is 6.99 eV at 12° from a, 6.92 along b and 6.75 at 12° from the normal to the ab plane, with a root mean square of 6.89.", "The resistivity times λ is 6.80 × 10⁻¹⁶ Ω m² along b, 7.65 along [10−1] and 8.59 at 26° from the normal to the ab plane, with a harmonic mean of 7.61.", "The mean plasma frequency is 6.23 eV for the majority spin and 2.95 eV for the minority spin, which add in squares. In these sums the two spins have 0.13 and 0.54 states per eV and atom, with root-mean-square velocities of 11.5 and 2.62 × 10⁵ m/s. With one relaxation time, the current's spin polarisation is 63%, in favour of the majority spin.", "The remaining notes are on the crystal's structure and ground state.", "Another structure of this formula, one from Alexandria in space group P4/mmm, lies 27 meV per atom below the crystal."]}, "run_times": {"this_property": ["r²SCAN single point with band energies, 4 runs (6 atoms, 1,470 k-points, spin-polarised): from 22 s to 33 s (both of those: bands at 413 k-points) on 16 vCPUs (Intel Xeon), summing to 2.0 min.", "BoltzTraP2, band interpolation and Boltzmann transport, 2 runs (6 atoms, 12 bands): 28 s (314 irreducible k-points) and 30 s (826 irreducible k-points) on 4 vCPUs (AMD EPYC).", "Together these used 36 vCPU-minutes."]}}